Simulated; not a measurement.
{"formula": "FeIr4Zn2Ge", "space_group": "P4/mmm", "property": "Mössbauer parameters", "of": {"nucleus": "193Ir"}, "method": {"name": "r²SCAN", "program": "dft", "known_error": "These runs use the DFT code's usual PAW data, as the ground state did."}, "notes": ["The hyperfine field rests on the calculated magnetic order, leaves out its orbital and dipolar parts, which can be as large, and isn't given as a value. It has hardly been tested at this nucleus, and may be several times off.", "Spin–orbit coupling is left out, which can move the gradients at and beside Ir. In our tests it moved some heavy elements' by next to nothing, and Bi's in Bi₂Se₃ by over half.", "The gradients are those of the magnetic state, whose order, uneven filling of the orbitals or slight distortion can give a site a gradient or an asymmetry that the structure's symmetry forbids.", "The remaining notes are on the crystal's structure and ground state.", "r²SCAN puts the magnetic metals Cr, Fe and Co too low in energy beside many of their compounds, so one that has been made can seem unstable, most of all where that element is among its competing phases.", "r²SCAN can give a metal moments that are too large, or that the real one lacks, and can choose the wrong order."], "structure": {"cell": {"a": 4.252, "c": 6.007}, "sites": [["Fe", "1a", 0, 0, 0], ["Ir", "4i", 0, 0.5, 0.2536], ["Zn", "1b", 0, 0, 0.5], ["Zn", "1c", 0.5, 0.5, 0], ["Ge", "1d", 0.5, 0.5, 0.5]], "relaxed_in": "r²SCAN", "starting_structure": "a calculated one from the Open Quantum Materials Database"}, "values": {"sites": {"Ir": {"isomer_shift_mm_per_s": -1.0, "quadrupole_splitting_mm_per_s": 0.76, "Vzz_1e21_V_per_m2": 4.67, "asymmetry": 0.55, "Vzz_axis": "at right angles to c", "contact_hyperfine_field_T": null}}}, "ground_state": {"method": "r²SCAN", "program": "dft", "energy_above_hull_meV_per_atom": 7, "magnetic_order": "ferromagnetic"}, "notes_on_the_results": {"notes": ["The parameters are for atoms at rest. Velocities are for the γ ray of 73 keV. The splitting has the sign of eQVzz, for the ground level's tabulated quadrupole moment Q of +751 mb (Stone, IAEA, INDC(NDS)-0833, 2021).", "At Ir the calculation gives a contact hyperfine field of −57.9 T, counted as positive along the crystal's net spin moment.", "By Löwdin's projections in the DFT code, Ir's d orbitals hold 8.30 electrons, and dxy + dx²−y² − (dxz + dyz)/2 − dz² is +0.02, with z along the axis of Vzz. These counts move charge from anions to cations, so they compare only between sites with like neighbours, and to about 0.03 electron. A positive imbalance makes Vzz more positive, but uneven p orbitals, which aren't counted, often outweigh it.", "The isomer shift is against Ir metal, from the density at the nucleus by a straight line that is fitted to the measured shifts of 7 sites. So few sites make the known error itself unsure, and five of them are complex ions, which we calculated in salts of our own choice."]}, "run_times": {"this_property": ["r²SCAN single point with electric field gradients (8 atoms, 3,528 k-points, spin-polarised): 95 s on 16 vCPUs (Intel Xeon).", "r²SCAN single point with electric field gradients on a coarser k-mesh as a check (8 atoms, 1,694 k-points, spin-polarised): 64 s on 4 vCPUs (Intel Xeon).", "r²SCAN single point (8 atoms, 1,024 k-points, spin-polarised): 85 s on 4 vCPUs (AMD EPYC).", "Together these used 35 vCPU-minutes."]}}